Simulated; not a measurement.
{"film": "amorphous InGaZnO₄ (cooled at 3 K/ps)", "defect": "a proton", "series": "Protons in whole cells of amorphous In–Ga–Zn oxides, from film to film", "method": "Plane-wave PAW DFT in our DFT code, at the one k-point (¼, ¼, ¼) and at the film's own fixed lattice. r²SCAN found the structures, with the middle of a smooth cutoff at 330 eV in the searches and then at 540 eV. HSE06, DD-PBE0 and HISS are single points at those structures, at 510 eV. DD-PBE0 has 1/ε∞ = 0.275 of exact exchange, by the film's calculated ε∞, and HISS is a double range-separated hybrid. An even number of electrons was relaxed without spin, and then tested for a lower magnetic state in r²SCAN, but not in the hybrids. \"HSE06, relaxed\" has each structure converged again in HSE06. The search alone was at the k-point (½, ½, ½). A site is named by the metals about its O in the perfect film. The proton was relaxed from three starts on every O, and from more on the lower ones, with no anneal of the film. The hydride was relaxed in holes throughout the cell, and again about the lowest. A minimum or a hop wasn't kept if its atoms that move over 0.5 Å are 20 or more, and form a chain across the cell, and so join their own images. A glass can relax for good when it's disturbed. So at low or limiting minima the defect was undone and the film relaxed, and any gain of over 0.05 eV was added back there, and at each minimum that is nearer to that film than to the first. That test can miss a gain, so a low site may still owe some of its depth to one. It can also find a gain that a form hadn't taken, which puts that form too high. At −1, H was also searched throughout the cell as a hydroxyl beside two electrons that metals trap, mostly by drawing two metals together as the O between them made way. That search was at (¼, ¼, ¼), and passed over any form whose undoing left the glass itself lower. Each such form has its own correction for images. It had no hops, so how fast it arises is unknown. The table's energies are r²SCAN single points at 540 eV on the search's structures. An O's lowest minimum may also be one that the search for hops came upon, and the low sites were searched hardest. The cell's lowest were relaxed again at 540 eV. A linear fit of ours, of the hybrids' energies to interatomic distances, then picked any further minima of charge +1 that a hybrid might put under the lowest, and up to three of those were converged too. One was passed over if it lay in another relaxed film, or if its own or a neighbour's undoing showed a gain in r²SCAN, or by that fit one of over half its depth in a hybrid. No value is the fit's. A formation energy has the Fermi level at the same method's conduction edge, with the atoms at rest, counts O from ½O₂ and H from ½H₂, and has Kumagai and Oba's correction for a charge's images, as the mean over the cell's converged structures at that charge. The level is the Fermi level at which the lowest forms that were found at the two charges tie, wherever they lie in the cell. It's counted from that edge, so one in the gap is negative. Lengths, charges and harmonic wavenumbers are r²SCAN's. In, Ga and Zn count as bonded to O within 2.65, 2.35 and 2.5 Å, and to H within 2.45, 2.2 and 2.25. A bond to O is broken or made if it passes that by 0.15 Å on both sides.", "film's_making": "The film is modelled by 8 cubic, periodic and stoichiometric cells of 168 atoms, with no surface and no hydrogen of their own. A learned potential cooled each from a melt, at 3 K/ps from 1,900 to 700 K, at no pressure. r²SCAN relaxed the cells to zero pressure, though a cube keeps a shear stress of about 1 GPa, and aged them: it put a vacancy (neutral, and +2) or a proton at each O, or a hydride beside each metal atom, relaxed, undid that and relaxed again, and kept any form that was over 0.04 eV lower with no O–O or metal–metal bond. A wider search can still find lower ones. A sputtered or ALD film isn't made so, and its structure may differ.", "known_errors": "In six cells of different compositions, r²SCAN's search for the proton went on with more starts at every O and about 70% more hops, which lowered the lowest site in one, by 0.06 eV. An anneal by a learned potential, of 32 ps at up to 900 K, then led to a deeper site in two, by 0.12 and 0.18 eV (9 and 15% of the long-range barrier), or in all six, by up to 0.5, if changes that span the cell count. None of those cells was of lowered density. Some of a site's depth in a hybrid may be a gain of the film's that r²SCAN lacks. The remaining tests were of defects at single sites in such films. Forms in five compositions were relaxed again in cells eight times as large, in r²SCAN at the lower cutoff and with no new search. Some bare vacancies then gave their electrons to the band, and fell by 0.4 to 1.5 eV (30% of r²SCAN's gap or more), so the small cell can hold forms that a film wouldn't. They were all three neutral ones whose filled level lay within 0.3 eV of the conduction edge, three of 13 from there to 0.7, and seven of nine at +1 within 0.6, but none of 13 deeper forms. With electrons kept at the defect, 39 levels moved by 0.05 eV (root mean square; 4% of that gap), and 81 formation energies by 0.06, but 20 others, in which more than five atoms move over 0.5 Å, by 0.18 (15%). At the same structures, 16 r²SCAN levels differed in VASP by 0.04 eV, and 40 formation energies by 0.07 (root mean squares; 3 and 5% of the gap). From each method's conduction edge, 29 levels lay on average 0.57 eV higher in r²SCAN than in the RPA with G₀W₀'s edge, and 0.40 higher in HSE06 (19 and 14% of G₀W₀'s gap). DD-PBE0's and HISS's differed from the RPA's by 2 and 5% of it (root mean squares), though their gaps are 17% wider. Those tests were made before the hydroxyl was searched at −1. With about twice the starts its energy stayed within 0.05 eV at 17 of 24 sites, fell at six, by up to 0.3 eV (about 25% of r²SCAN's gap), and rose at one, by 0.4. A site then also starts from the whole cell's other minima, which lowered about one in eight, by a median of 0.3 eV and up to 1.2. Others may be missed by as much. In cells eight times as large, 20 forms with two electrons trapped beside one H were relaxed again too. Five of the nine whose filled level lay over r²SCAN's conduction edge or within 0.3 eV of it gave them to the band, but none of 11 deeper ones. With their electrons kept, their levels moved by 0.05 eV (root mean square; 3% of r²SCAN's gap). With the hydroxyl, 13 r²SCAN levels differed in VASP by 0.02 eV (2% of the gap), and 11 lay on average 0.57 eV over the RPA's, HSE06's 0.36 over, DD-PBE0's 0.04 under and HISS's 0.06 over (19, 12, 1 and 2% of G₀W₀'s gap). The correction for images puts its whole charge at the H, which by a model of two point charges lowers its level by about 0.02 eV.", "lab_check": "We found no measured thermodynamic level or formation energy of this defect in an amorphous film, so those and their trends with composition are unchecked. r²SCAN and HSE06 make H a shallow donor in crystalline ZnO, In₂O₃ and β-Ga₂O₃, as H or muonium is observed to be, while DD-PBE0 and HISS put its (+1/−1) level 0.3 eV under β-Ga₂O₃'s conduction edge. In dense amorphous InGaZnO₄ each method makes the lowest H⁺ stabler than the lowest H⁻ up to the conduction edge, in all eight cells, and in HSE06 no neutral atom was stable at any of 58 sites, as measured carriers and muons imply. A hydroxyl beside two trapped electrons, which was searched after that check, is stabler than the cell's lowest H⁺ at the edge in one of them in DD-PBE0 and HISS, and in none in r²SCAN or HSE06. With no bar set, H⁻'s filled level there (at the 50 or so sites where it stood out from the valence band) was on average 27% shallower in HSE06 than a measured state that grows with H but may be OH's, and 3 to 6% deeper in HISS and DD-PBE0. Five of hydrogen's harmonic wavenumbers in crystalline ZnO and In₂O₃ were 5.3% from measured ones in r²SCAN (root mean square, with the stretches' anharmonicity taken out), which just misses our bar of 5%. HSE06's gap of amorphous InGaZnO₄ is 21% under measured ones, and DD-PBE0's and HISS's are 8 to 9% over.", "cell": {"name": "cell 5", "atoms": "In24 Ga24 Zn24 O96", "side_Å": 12.88, "film's_density_g/cm³": 5.88, "defects_per_cm³": "5e+20"}, "table_in_r²SCAN": {"columns": "the O and its metals; and at its lowest minimum, H's distances to that O and to the next in Å, the furthest move of an atom of the film in Å, and the energy. Energies are in eV, over the table's lowest.", "rows": ["72 In3Zn 0.973 2.28 0.4 0.83", "73 In2GaZn 0.971 1.96 0.8 0.48", "74 In2Ga 0.982 1.88 0.4 0.57", "75 In3Ga 0.988 1.97 1.0 0.80", "76 In2Ga 0.983 2.02 0.9 0.52", "77 InGaZn 0.976 2.12 0.3 0.67", "78 InGaZn 0.984 2.26 0.2 0.74", "79 In2Zn2 1.045 1.45 0.9 0.74", "80 In2GaZn 0.985 1.69 1.4 0.71", "81 Ga2Zn 1.020 1.65 1.1 0.95", "82 In2GaZn 0.972 2.23 1.2 0.38", "83 Ga2Zn 0.977 1.99 0.9 0.35", "84 InGa2 0.986 1.98 0.8 1.14", "85 In2GaZn 1.084 1.38 1.4 0.18", "86 InZn2 0.982 1.84 0.4 0.16", "87 InGa2 1.033 1.62 0.6 1.14", "88 InGaZn 0.997 1.86 0.8 0.76", "89 GaZn3 0.983 2.07 1.1 0.61", "90 Ga2Zn 1.007 1.69 0.3 0.63", "91 InGaZn 0.983 1.82 1.1 0.62", "92 InGaZn 1.039 1.54 0.3 0.48", "93 In2GaZn 0.985 1.75 0.8 0.76", "94 In2Zn2 0.975 1.75 0.7 0.58", "95 InGaZn 0.984 1.86 0.3 0.44", "96 In3 0.976 2.06 0.7 0.80", "97 Ga2Zn2 0.981 2.30 0.4 1.64", "98 In2GaZn 1.001 1.72 0.5 0.20", "99 InGaZn 1.028 1.51 0.6 0.98", "100 InGa2Zn 1.016 1.50 1.3 0.55", "101 InGa2 0.986 2.00 0.2 1.34", "102 InGaZn 0.979 2.12 0.4 1.37", "103 InGaZn 0.999 1.71 0.3 0.45", "104 Ga2Zn2 0.992 1.70 0.5 0.96", "105 InGaZn 1.007 1.66 0.3 1.03", "106 Ga2Zn 0.973 1.90 0.4 0.53", "107 InGaZn2 0.981 1.96 1.1 1.70", "108 InGaZn 1.020 1.55 0.6 0.96", "109 In2Zn 0.968 2.43 0.2 0.39", "110 InZn4 1.010 1.61 1.8 0.96", "111 In3Zn 0.991 1.79 0.3 0.74", "112 In2GaZn 0.974 2.11 0.6 0.98", "113 In3Ga 1.005 1.76 0.5 1.29", "114 Ga3 1.035 1.60 0.4 0.95", "115 In2Zn 0.995 1.72 0.3 0.26", "116 In2Zn2 0.977 1.98 1.2 0.27", "117 In2Zn2 0.982 1.88 1.3 0.57", "118 InGa2 0.998 1.71 1.1 0.74", "119 InGaZn2 1.025 1.50 0.4 0.45", "120 InGaZn2 0.989 1.88 0.4 1.35", "121 In3Zn 0.973 2.19 0.8 0.89", "122 InGa2 0.998 1.76 0.3 0.57", "123 In2GaZn 0.980 2.15 0.4 1.11", "124 InZn3 1.002 1.70 0.6 0.84", "125 InZn3 0.987 1.79 1.3 0.57", "126 InGaZn2 0.972 2.46 0.5 1.13", "127 In2Zn 0.997 1.80 0.3 0.28", "128 InGaZn 0.966 2.66 0.5 0.61", "129 In3Ga 1.007 1.69 0.6 1.15", "130 GaZn2 0.982 1.95 0.5 0.32", "131 InGaZn 0.994 1.88 0.4 1.01", "132 Ga2Zn2 0.973 2.19 1.0 0.63", "133 InGaZn2 0.978 2.09 1.0 1.00", "134 In4 0.984 2.02 0.8 1.00", "135 InGaZn 0.970 2.41 0.2 0.67", "136 Zn4 1.033 1.49 1.4 0.10", "137 In3Ga 1.004 1.66 0.9 0.59", "138 InGa2 1.007 1.66 0.9 0.40", "139 In2GaZn 1.001 1.67 0.7 1.06", "140 InGaZn 0.979 2.05 0.4 0.74", "141 InGaZn 1.014 1.62 0.3 0.36", "142 InZn3 0.973 2.37 1.1 0.00", "143 In2Zn2 0.976 2.16 1.0 0.49", "144 In3Ga 0.977 2.05 0.6 0.84", "145 GaZn2 0.987 1.90 1.2 0.42", "146 InGaZn2 1.029 1.54 0.7 1.03", "147 Ga2Zn 0.983 2.08 0.3 0.88", "148 InGa2 1.039 1.53 0.4 0.94", "149 Ga2Zn 0.995 1.63 0.8 0.71", "150 In3 0.973 2.41 0.2 0.20", "151 In2Zn2 0.973 2.35 0.6 0.57", "152 In3Ga 0.971 2.40 0.4 1.12", "153 In2Ga 0.979 2.04 0.4 0.66", "154 Ga2Zn 0.995 1.74 0.8 0.78", "155 InGaZn 0.971 2.18 0.8 0.57", "156 InGa2 1.002 1.83 0.4 1.39", "157 InGa2 0.992 1.80 0.5 0.22", "158 InGaZn2 0.979 1.94 0.6 1.08", "159 InGaZn2 0.989 1.89 0.9 0.89", "160 InGa2Zn 1.013 1.71 1.2 1.05", "161 In2Ga 0.979 2.03 1.0 0.58", "162 GaZn2 0.972 2.49 0.2 0.80", "163 In2Ga2 1.003 1.60 0.5 1.28", "164 InGaZn 0.990 1.91 0.3 0.88", "165 InGa2 0.981 1.94 1.1 0.64", "166 Ga3 0.996 1.78 0.6 0.73", "167 In2GaZn 0.972 2.46 0.3 1.28"], "mean_eV": 0.75, "standard_deviation_eV": 0.34, "mean_by_metals_eV": {"In2Zn": "0.31 at 3 sites", "InZn3": "0.47 at 3 sites", "GaZn2": "0.51 at 3 sites", "In2Zn2": "0.54 at 6 sites", "In2Ga": "0.58 at 4 sites", "Ga2Zn": "0.69 at 7 sites", "In2GaZn": "0.71 at 10 sites", "InGaZn": "0.74 at 18 sites", "In3Zn": "0.82 at 3 sites", "InGa2": "0.85 at 10 sites", "In3Ga": "0.97 at 6 sites", "Ga2Zn2": "1.08 at 3 sites", "InGaZn2": "1.08 at 8 sites"}}, "cell's_gap_eV": {"r²SCAN": 1.35, "HSE06": 2.49, "DD-PBE0": 3.43, "HISS": 3.4, "HSE06, relaxed": 2.57}, "lowest_at_charge_+1": [{"site": "O 142 (InZn3)", "its_metals_in_the_perfect_film_(and_how_many_O_each_has)": "Zn at 2.00 Å (5 O), Zn at 2.02 Å (5 O), Zn at 2.05 Å (4 O), In at 2.18 Å (5 O)", "hydrogen_is": "a hydroxyl", "hydrogen": [{"nearest_O_Å": 0.973, "next_O_Å": 2.37, "between_those_O_Å": 3.26, "nearest_O's_metals": "Zn at 2.05 Å (5 O), Zn at 2.08 Å (5 O), In at 2.34 Å (5 O)", "Bader_charge_e": 0.58}], "H's_wavenumbers_cm⁻¹": [3632, 912, 683], "film's_change": {"furthest_move": "Zn by 1.13 Å", "move_over_0.5_Å": "1 Zn and 1 O", "bonds_broken": "1 Zn–O", "bonds_made": "1 Zn–O"}, "atoms_within_3.5_Å_xyz": "H 0.00 0.00 0.00; O -0.15 -0.96 -0.05; O 1.20 1.96 -0.58; Zn -2.07 -1.15 -0.75; Zn -0.67 -1.75 1.80; In 2.09 -1.63 0.00; O -1.36 1.98 1.13; O 1.44 -1.25 2.07; Zn 0.54 2.50 1.25; Zn 0.59 -0.29 -2.96; O -1.30 -0.45 -2.73; O 2.05 -1.17 -1.98; O 0.47 1.47 3.00; Ga -2.13 1.06 2.51; O -3.27 0.41 -1.08; O -2.58 -2.16 0.86; Ga 1.88 0.33 2.92", "formation_energy_eV": {"r²SCAN": -1.04, "HSE06": -0.83, "DD-PBE0": -0.43, "HISS": -0.46, "HSE06, relaxed": -0.78}}, {"site": "O 136 (Zn4)", "its_metals_in_the_perfect_film_(and_how_many_O_each_has)": "Zn at 1.89 Å (5 O), Zn at 1.94 Å (4 O), Zn at 1.99 Å (5 O), Zn at 2.10 Å (5 O)", "hydrogen_is": "a hydroxyl", "hydrogen": [{"nearest_O_Å": 1.033, "next_O_Å": 1.49, "between_those_O_Å": 2.52, "nearest_O's_metals": "Zn at 1.90 Å (4 O), Zn at 1.95 Å (4 O), Zn at 2.03 Å (5 O)", "Bader_charge_e": 0.63}], "H's_wavenumbers_cm⁻¹": [2422, 1298, 1182], "film's_change": {"furthest_move": "Zn by 1.42 Å", "move_over_0.5_Å": "2 Zn and 2 O", "bonds_broken": "5 Zn–O", "bonds_made": "3 Zn–O"}, "atoms_within_3.5_Å_xyz": "H 0.00 0.00 0.00; O -0.47 0.53 0.75; O 0.84 -0.72 -1.00; Zn -1.80 1.48 -0.23; Zn 1.01 1.44 1.64; Zn -1.18 -0.87 2.03; Ga 2.58 -0.27 -0.36; O -2.16 0.20 -1.65; O -0.35 -2.53 1.36; In 0.55 -2.85 -0.46; In -0.57 -0.93 -2.80; O 2.66 0.48 1.37; O 1.00 3.01 0.27; O -1.44 -2.52 -1.62; O -3.04 -0.74 1.32; O -0.30 1.14 -3.24", "formation_energy_eV": {"r²SCAN": -0.93, "HSE06": -0.76, "DD-PBE0": -0.38, "HISS": -0.51, "HSE06, relaxed": -0.73}}], "lowest_H⁻_at_charge_−1,_from_163_starts": [{"hydrogen_is": "H on metal", "hydrogen": [{"nearest_O_Å": 2.6, "its_metals": "Ga at 1.65 Å (3 O), In at 2.17 Å (5 O)", "Bader_charge_e": -0.47}], "H's_wavenumbers_cm⁻¹": [1558, 896, 760], "film's_change": {"furthest_move": "Ga by 0.74 Å", "move_over_0.5_Å": "1 Ga", "bonds_broken": "1 Ga–O"}, "atoms_within_3.5_Å_xyz": "H 0.00 0.00 0.00; Ga 0.49 -0.10 1.57; In -0.18 2.14 -0.30; O 0.82 1.74 1.75; O 2.16 -1.14 -1.02; O -1.15 -0.35 2.40; O -2.10 1.77 0.50; O 1.88 1.86 -1.00; Ga -2.58 0.22 1.32; O 1.69 -1.41 1.93; Ga 0.92 -1.79 -2.16; O -0.56 -2.58 -1.53; O -2.84 -1.17 0.12; Zn -2.20 -1.66 -1.80; O -0.83 2.17 -2.37; Ga 2.63 -2.07 0.48; O 0.93 -0.30 -3.27; Zn 2.60 2.15 0.85", "formation_energy_eV": {"r²SCAN": 0.81, "HSE06": 0.67, "DD-PBE0": 0.26, "HISS": 0.3, "HSE06, relaxed": 0.63}}, {"hydrogen_is": "H on metal", "hydrogen": [{"nearest_O_Å": 2.731, "its_metals": "Zn at 1.65 Å (4 O), Zn at 1.82 Å (5 O)", "Bader_charge_e": -0.43}], "H's_wavenumbers_cm⁻¹": [1447, 1027, 616], "film's_change": {"furthest_move": "O by 1.41 Å", "move_over_0.5_Å": "2 O and 1 In", "bonds_broken": "1 Ga–O and 1 Zn–O", "bonds_made": "1 In–O, 2 Ga–O and 1 Zn–O"}, "atoms_within_3.5_Å_xyz": "H 0.00 0.00 0.00; Zn -1.36 -0.42 -0.82; Zn 0.08 -1.28 1.29; O -2.03 -1.72 0.61; O 1.11 -2.49 -0.22; O -0.93 -0.21 2.69; O 2.23 -0.82 1.68; O -0.71 2.71 0.93; O -0.57 0.17 -2.92; Ga -1.35 1.54 2.19; O -2.61 1.02 -1.33; O 1.91 2.54 -0.90; Zn 1.23 2.99 0.91; Zn 1.32 0.30 -3.10; In 3.07 -1.61 -0.30; O -1.92 -2.05 -2.09", "formation_energy_eV": {"r²SCAN": 0.86, "HSE06": 0.79, "DD-PBE0": 0.38, "HISS": 0.41, "HSE06, relaxed": 0.75}}], "level_(+1/−1)_with_H⁻_alone_at_−1,_from_the_conduction_edge_eV": {"r²SCAN": 0.92, "HSE06": 0.75, "DD-PBE0": 0.35, "HISS": 0.41, "HSE06, relaxed": 0.71}, "methods_agree_on_its_sign": true, "lowest_hydroxyls_beside_two_trapped_electrons_at_charge_−1,_from_398_starts": [{"hydrogen_is": "a hydroxyl", "hydrogen": [{"nearest_O_Å": 0.983, "next_O_Å": 1.66, "between_those_O_Å": 2.62, "nearest_O's_metals": "Ga at 1.95 Å (5 O), In at 2.14 Å (6 O)", "Bader_charge_e": 0.61}], "trapped_electrons": {"of_the_highest_filled_level": "Zn with 3 O has 14% (and gains 0.33 e), In with 4 O has 13% (and gains 0.49 e), In with 5 O has 12% (and gains 0.38 e)", "closest_of_those_metals": "Zn–In at 2.82 Å, against 3.20 in the perfect film"}, "H's_wavenumbers_cm⁻¹": [3294, 1118, 920], "film's_change": {"furthest_move": "O by 3.77 Å", "move_over_0.5_Å": "1 O", "bonds_broken": "2 In–O and 1 Zn–O", "bonds_made": "1 In–O and 1 Ga–O"}, "atoms_within_3.5_Å_xyz": "H 0.00 0.00 0.00; O -0.82 0.28 0.46; O 1.29 -0.86 -0.60; Ga -0.27 0.26 2.33; Ga 0.06 -1.57 -1.76; O 1.07 2.14 -0.59; In -1.05 2.39 0.13; Ga 1.78 -1.79 0.91; Zn 1.99 0.69 -1.69; O 0.84 -1.19 2.38; O 0.05 -0.06 -2.85; O -1.40 -2.35 -1.06; O 0.01 2.08 2.29; Zn 1.75 2.44 1.27", "formation_energy_eV": {"r²SCAN": 0.67, "HSE06": 0.48, "DD-PBE0": 0.11, "HISS": 0.34, "HSE06, relaxed": 0.45}, "notes": ["The film doesn't go back once this form is undone, but in r²SCAN stays 2.07 eV over where it began, which could hide a gain of its own."]}, {"hydrogen_is": "a hydroxyl", "hydrogen": [{"nearest_O_Å": 0.976, "next_O_Å": 1.92, "between_those_O_Å": 2.88, "nearest_O's_metals": "Zn at 2.09 Å (4 O), In at 2.13 Å (5 O)", "Bader_charge_e": 0.6}], "trapped_electrons": {"of_the_highest_filled_level": "In with 4 O has 23% (and gains 0.71 e), Zn with 4 O has 18% (and gains 0.29 e)", "closest_of_those_metals": "In–Zn at 2.58 Å, against 3.07 in the perfect film"}, "H's_wavenumbers_cm⁻¹": [3522, 981, 708], "film's_change": {"furthest_move": "O by 1.68 Å", "move_over_0.5_Å": "1 O", "bonds_broken": "1 In–O and 1 Ga–O", "bonds_made": "1 In–O"}, "atoms_within_3.5_Å_xyz": "H 0.00 0.00 0.00; O -0.83 -0.44 -0.28; O 1.62 1.02 0.19; In -2.23 1.03 -0.89; Zn -1.93 -1.46 1.17; O 0.87 -1.44 -2.21; O 0.87 -2.54 0.71; O -0.69 -0.91 2.64; Ga 0.34 -2.74 -1.06; Ga 0.92 -1.72 2.37; Ga 3.01 -0.15 0.61; Ga 2.00 1.83 -1.46; O -1.42 2.86 -0.23; O -3.21 0.21 0.79; O -1.69 0.49 -2.83; Ga -0.37 -0.76 -3.36", "formation_energy_eV": {"r²SCAN": 0.8, "HSE06": 0.57, "DD-PBE0": 0.19, "HISS": 0.32, "HSE06, relaxed": 0.52}, "notes": ["Here, in r²SCAN, the highest filled level lies over the conduction edge or within 0.3 eV of it, so in a larger cell the band may take its electrons."]}, {"hydrogen_is": "a hydroxyl", "hydrogen": [{"nearest_O_Å": 0.98, "next_O_Å": 1.95, "between_those_O_Å": 2.89, "nearest_O's_metals": "Ga at 1.84 Å (4 O), In at 2.35 Å (6 O)", "Bader_charge_e": 0.6}], "trapped_electrons": {"of_the_highest_filled_level": "Ga with 3 O has 16% (and gains 0.69 e), Ga with 3 O has 13% (and gains 0.52 e)", "closest_of_those_metals": "Ga–Ga at 2.43 Å, against 3.15 in the perfect film"}, "H's_wavenumbers_cm⁻¹": [3468, 1070, 756], "film's_change": {"furthest_move": "O by 2.27 Å", "move_over_0.5_Å": "1 O and 3 Ga", "bonds_broken": "4 Ga–O and 1 Zn–O", "bonds_made": "1 In–O and 2 Ga–O"}, "atoms_within_3.5_Å_xyz": "H 0.00 0.00 0.00; O 0.63 0.73 0.18; O -1.64 -0.98 -0.36; Ga -0.41 2.22 -0.18; O -0.90 -0.58 2.44; O 1.23 -1.59 -1.76; In 1.20 0.33 2.42; O 2.11 -1.30 1.51; O -2.06 1.98 0.62; In -0.92 -1.87 -2.07; Ga 1.96 0.10 -2.22; In -1.40 -2.36 1.17; O -0.87 2.26 -1.99; O -0.14 1.93 2.52; Ga -1.94 1.06 2.29; Ga -0.04 1.06 -3.21; Zn -3.42 -0.26 -0.12", "formation_energy_eV": {"r²SCAN": 0.87, "HSE06": 0.74, "DD-PBE0": 0.38, "HISS": 0.64, "HSE06, relaxed": 0.71}}], "that_level_with_the_lower_of_H⁻_and_a_hydroxyl_beside_two_trapped_electrons_eV": {"r²SCAN": 0.85, "HSE06": 0.65, "DD-PBE0": 0.27, "HISS": 0.41, "HSE06, relaxed": 0.61}, "methods_agree_on_that_one's_sign": true, "notes": ["The defect was undone at 75 minima of charge +1, and the film gained under 0.05 eV at each."], "run_times": ["rough r²SCAN relaxations of a search, in our DFT code, 181 runs (168 to 169 atoms): 117 to 2,831 s each on 4 vCPUs (AMD EPYC, Intel Xeon).", "r²SCAN single points at the search's sites, with the search for lower states, in our DFT code, 4 runs (169 atoms): 86 to 110 s each on one H200.", "r²SCAN relaxation and single point, in our DFT code, 9 runs (169 atoms): 13 to 20 s each on one H200.", "single points in HSE06, DD-PBE0, HISS, with the search for lower states, in our DFT code, 17 runs (168 to 169 atoms): 37 to 64 s each on one H200.", "HSE06 relaxation and single point, in our DFT code, 10 runs (168 to 169 atoms): 21 to 36 s each on one H200.", "r²SCAN relaxation and single point, in our DFT code, 5 runs (168 to 169 atoms): 193 to 506 s each on 8 vCPUs (AMD EPYC, Intel Xeon).", "rough r²SCAN relaxations of a search, in our DFT code (168 atoms): 42 s on 8 vCPUs (Intel Xeon).", "single points in r²SCAN, HSE06, DD-PBE0, HISS, with the search for lower states, in our DFT code (168 atoms): 118 s on one H200.", "single points in HSE06, with the search for lower states, in our DFT code (168 atoms): 39 s on one H200.", "single points in HSE06, DD-PBE0, HISS, with the search for lower states, in our DFT code, 4 runs (169 atoms): 42 to 55 s each on one H100.", "the whole cell's rough r²SCAN force constants, by finite differences, in our DFT code, 15 runs (169 atoms): 111 to 169 s each on one H200.", "r²SCAN saddle search and single point, in our DFT code, 8 runs (169 atoms): 13 to 27 s each on one H200.", "HSE06 saddle search and single point, in our DFT code, 8 runs (169 atoms): 28 to 80 s each on one H200.", "the molecule H₂ in each method, in our DFT code (2 atoms): 149 s on 8 vCPUs (AMD EPYC).", "r²SCAN force constants by finite differences, in our DFT code, 9 runs (169 atoms): 14 to 19 s each on one H200.", "HSE06 relaxation and single point, in our DFT code, 3 runs (169 atoms): 24 to 35 s each on one H100.", "r²SCAN force constants by finite differences, in our DFT code, 3 runs (169 atoms): 385 to 1,244 s each on 8 vCPUs (AMD EPYC, Intel Xeon)."]}